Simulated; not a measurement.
{"formula": "Mn4Fe2P3", "space_group": "Amm2", "property": "orbital make-up of the electronic states", "method": {"name": "r²SCAN, with Löwdin's projections of the states", "program": "our DFT code", "known_error": "In our tests on 61 crystals, our DFT code and VASP agreed within 0.05 eV on a centre and 1 point on a share nine times in ten, but another choice of orbitals often changes a share by 10 to 60% of itself, and typically moves a centre by 0.1 eV, or by 0.3 for an early metal's d and 0.7 for a metal's p."}, "notes": ["Our DFT code projects the states on free atoms' orbitals, made orthogonal by Löwdin's method, and our own script averages over energy, so counts and shares are approximate.", "A shell's centre is the mean energy of the middle 80% of its filled states, over all its element's atoms, and its marks are the means around their 10% and 90% points. Its count includes its share of the bonds, so a formally empty shell has one too.", "Energies are from the Fermi level, and states are counted down to −12 eV, or −17 for P 3p. A shell may have gaps between its marks, so its centre is a mean and needn't be a level. Weight in a distant band can pull a mark far out, and the centre too.", "Densities of states are of both spins, and are converged to about 5%, except beside narrow peaks and in dips. Those at the Fermi level are averaged over about 0.1 eV, so beside a steep edge they take in its tail.", "The rest of the states lies in shells that aren't named, such as most elements' outer s, or in no orbital, as between the atoms. Most metals' empty p shells aren't projected on, so their neighbours' counts and shares take in part of that weight.", "The remaining notes are on the crystal's structure and ground state.", "r²SCAN puts the magnetic metals Cr, Fe and Co too low in energy beside many of their compounds, so one that has been made can seem unstable, most of all where that element is among its competing phases.", "r²SCAN can give a metal moments that are too large, or that the real one lacks, and can choose the wrong order.", "r²SCAN's large moments on Mn made several metals' volumes over 5% too large in our tests."], "structure": {"cell": {"a": 3.348, "b": 10.695, "c": 6.164}, "sites": [["Mn", "2a", 0, 0, 0], ["Mn", "2b", 0.5, 0, 0.3474], ["Mn", "4d", 0, 0.1313, 0.6113], ["Fe", "4e", 0.5, 0.2184, 0.9159], ["P", "2b", 0.5, 0, 0.7485], ["P", "4d", 0, 0.1629, 0.2306]], "relaxed_in": "r²SCAN", "starting_structure": "a calculated one from the Alexandria database"}, "values": {"filled_shells": {"Mn 3d": {"electrons_per_atom": 5.8, "centre_eV": -2.67, "lower_mark_eV": -5.3, "upper_mark_eV": -0.8}, "Fe 3d": {"electrons_per_atom": 6.7, "centre_eV": -2.99, "lower_mark_eV": -5.3, "upper_mark_eV": -1.0}, "P 3p": {"electrons_per_atom": 3.9, "centre_eV": -5.31, "lower_mark_eV": -7.3, "upper_mark_eV": -2.0}}, "states_at_the_fermi_level_per_eV_per_atom": 0.43, "mean_states_per_eV_per_atom_in_ranges_from_the_fermi_level": {"−1.5 to 0 eV": 0.68, "−0.3 to 0 eV": 0.43, "0 to 0.3 eV": 0.36, "0 to 1.5 eV": 0.73}, "shares_at_the_fermi_level_percent": {"Mn 3d": 56, "Fe 3d": 23, "P 3p": 13, "the rest": 9}, "states_at_the_fermi_level_per_eV_per_atom_of_its_element": {"Mn 3d": 0.54, "Fe 3d": 0.44, "P 3p": 0.16}}, "ground_state": {"method": "r²SCAN", "program": "our DFT code", "energy_above_hull_meV_per_atom": 89, "magnetic_order": "ferrimagnetic"}, "notes_on_the_results": {"notes": ["Within 1.5 eV of the Fermi level the density of states, per eV and atom and averaged over about 0.1 eV, is highest (1.18) at −1.35 eV. Within 1.5 eV of the Fermi level it is lowest (0.34) at +0.15 eV."]}, "run_times": {"this_property": ["Our DFT code, r²SCAN single point with density of states (9 atoms, 539 k-points, 2,880-point k-mesh for the density of states, spin-polarised): 71 s on 16 vCPUs (AMD EPYC)."]}}